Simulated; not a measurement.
{"material": "amorphous Zr₆₀B₂₆Ta₁₄", "nominal_atomic_percent": {"B": 26.0, "Ta": 14.0, "Zr": 60.0}, "how_its_cells_were_made": "The learned potential PET-MAD-S 1.6 cooled 6 melts of about 100 atoms (starting temperature 4300 to 4500 K) at 120 K/ps, with its pressure corrected to DFT's, to 45% of their starting temperature, and then to 300 K in a few ps. VASP, in r²SCAN at one k-point, without spin, then relaxed each glass's atoms and volume at 0 K. So fast a quench leaves more disorder than a real glass has, and the composition may really crystallise or unmix.", "cell": "Number 6 of 6. One cell's values scatter about the glass's.", "atoms_in_the_cell": {"B": 26, "Ta": 14, "Zr": 60}, "structure": {"method": "A learned potential's quench, relaxed in r²SCAN by VASP.", "cubic_cell_side_angstrom": 12.166, "positions_angstrom": {"B": [[10.05, 1.62, 4.37], [7.71, 1.7, 6.72], [7.11, 10.71, 10.77], [4.03, 9.27, 11.61], [8.26, 9.63, 11.54], [10.35, 9.49, 8.4], [10.94, 6.17, 11.11], [6.89, 10.09, 6.93], [5.32, 7.77, 2.69], [3.26, 1.87, 11.97], [10.85, 11.74, 2.05], [3.32, 10.14, 0.69], [2.14, 9.24, 5.22], [8.24, 4.58, 12.08], [4.06, 7.05, 8.39], [9.03, 1.15, 5.74], [6.16, 4.6, 2.96], [7.33, 0.27, 10.88], [4.79, 5.97, 3.02], [12.14, 0.79, 2.13], [3.5, 6.49, 6.82], [11.76, 5.52, 9.77], [7.82, 1.18, 2.51], [11.93, 10.75, 11.05], [11.12, 0.55, 3.54], [4.57, 1.8, 0.9]], "Ta": [[9.39, 11.27, 10.16], [11.52, 4.67, 2.66], [3.82, 7.55, 4.62], [1.68, 0.7, 10.83], [8.44, 2.19, 10.8], [1.28, 6.72, 5.74], [7.16, 3.3, 8.24], [8.71, 8.57, 5.9], [6.8, 12.1, 5.61], [6.43, 4.43, 10.75], [10.26, 9.9, 0.36], [9.96, 2.11, 2.17], [10.47, 4.23, 0.14], [0.75, 11.26, 3.85]], "Zr": [[1.1, 5.78, 11.89], [3.15, 0.88, 4.78], [6.07, 9.14, 0.49], [3.93, 4.25, 0.41], [12.05, 11.42, 8.78], [0.79, 10.33, 1.13], [9.77, 3.67, 5.42], [9.69, 1.73, 8.2], [11.62, 8.39, 10.31], [1.82, 11.41, 6.59], [5.08, 9.52, 9.36], [8.19, 11.78, 0.83], [0.91, 2.88, 0.88], [5.75, 7.82, 6.83], [2.21, 5.32, 3.07], [11.11, 0.68, 11.99], [1.68, 6.06, 8.56], [3.63, 12.15, 8.83], [6.85, 2.8, 1.1], [11.5, 0.8, 6.05], [8.71, 7.01, 11.63], [5.05, 2.08, 6.73], [6.24, 6.1, 1.02], [9.25, 11.11, 7.02], [7.33, 2.67, 4.3], [6.99, 6.63, 4.18], [11.81, 2.87, 10.1], [10.56, 9.5, 3.44], [8.07, 8.96, 9.04], [5.24, 4.97, 5.49], [8.36, 8.37, 2.1], [2.52, 8.71, 7.64], [3.85, 6.97, 10.75], [1.72, 2.06, 7.77], [10.59, 6.69, 4.69], [6.82, 0.0, 8.61], [0.48, 2.43, 3.96], [2.58, 0.53, 1.72], [5.25, 2.05, 10.37], [8.13, 5.84, 6.9], [6.47, 9.57, 4.19], [4.47, 10.52, 6.17], [4.32, 3.07, 3.1], [4.88, 11.73, 11.71], [8.78, 5.06, 2.42], [2.14, 9.96, 10.52], [2.5, 4.14, 6.01], [3.44, 10.14, 3.12], [6.48, 6.72, 9.45], [3.3, 7.68, 1.33], [11.15, 7.21, 1.21], [9.36, 4.81, 9.55], [11.74, 4.3, 7.43], [1.02, 8.14, 3.33], [10.66, 7.15, 7.8], [5.64, 0.25, 2.75], [2.37, 3.48, 10.2], [4.48, 4.65, 8.44], [8.9, 11.75, 3.84], [11.89, 9.35, 6.2]]}}, "density": {"method": "The volume that VASP's r²SCAN gave after the learned potential's quench.", "known_error": "Against 31 measured amorphous metals it was 3% high on average, and its root-mean-square error in a change was 9%.", "g_per_cm3": 7.64}, "resistivity": {"method": "Calculated by the Kubo–Greenwood formula, in r²SCAN without spin, by our plane-wave PAW DFT code, at 500 eV on a shifted 3×3×3 mesh. The formula's delta function is broadened to a half-width of 0.1 eV at 1/e of its height. The conductivity is averaged over the axes. The structure is VASP's relaxed one, with no thermal motion, so the temperature enters only by the Fermi function. Spin–orbit coupling, localisation beyond the cell, and a real sample's impurities, voids and surfaces are left out.", "known_error": "It narrowly missed our bar on 93 measured amorphous metals with under 40% of Mn, Fe and Co. It was about 10% low on average, and the root-mean-square error of the logarithm was 26% (32% among films), against 53% for one constant. By a split made afterwards, the 71 that are based on transition metals give 21% against 28%, with 83% of clearly different pairs in the right order, where our bar is 85%. All ten that measure over 300 µΩ cm came out at 0.4 to 0.7 of that. Only one of the 93 held nitrogen, and none was a boride or phosphide of an early transition metal.", "cautions": ["Some of these results are doubtful; see the notes after them."], "at_300_k_microohm_cm": 184.0, "at_other_broadenings_microohm_cm": {"0.05 eV": 190.0, "0.2 eV": 177.0, "0.4 eV": 168.0}, "notes_on_the_results": {"cautions": ["In this cell, the program found no broadening at which the conductivity is level at 300 K.", "Among the checked alloys that were calculated at 100 to 200 µΩ cm, one constant did as well as this method (22%), so a small difference from another such alloy may not be real."]}}, "density_of_states": {"method": "Our sums over the same levels, in r²SCAN without spin, by our plane-wave PAW DFT code, each broadened by exp(−x²/s²) with s = 0.15 eV, and counting both spins.", "known_error": "It wasn't checked against measurements. A measured Sommerfeld coefficient is larger than the bare one, by the electrons' coupling to vibrations and spins.", "at_the_fermi_level_per_ev_and_atom": 0.75}, "run_times": ["r²SCAN ground state and Kubo–Greenwood sums in our DFT code (100 atoms): 205 s on 16 vCPUs (AMD EPYC)."]}